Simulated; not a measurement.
{"formula": "Hf2RuAl3", "space_group": "R-3m", "property": "relaxed structure and formation energy", "method": {"name": "r²SCAN", "program": "dft", "known_error": "On alloys and other crystals with few anions or none in our tests, it missed measured formation enthalpies by 0.05 eV per atom and volumes by 1.5% on average. Its competing phases and elements may have used any of our builds. Put on one zero, their energies agreed within 0.13 meV per atom in nine of ten, but about one magnetic run in fifty ended in another state."}, "notes": ["A learned potential took the relaxation's first steps, and DFT finished it. No distortion of lower symmetry was looked for, except any that an order of spins or orbitals brings, so the crystal may be unstable against one.", "The values with spin–orbit coupling rest on a further run, with no atom moved. All the others leave it out.", "The hull is built from a list of measured and predicted phases of these elements, in the same method. Most of those were relaxed by a learned potential and then loosely by DFT, which in a few left the potential's cell as it was.", "In our tests the cohesive energies of 22 transition metals missed by 0.4 eV per atom on average, and a compound carries its elements' errors in proportion.", "The states at the Fermi level are averaged over about 0.1 eV.", "The formation energy is relative to hcp Hf, hcp Ru and fcc Al."], "structure": {"cell": {"a": 5.222, "c": 12.698}, "sites": [["Hf", "6c", 0, 0, 0.3715], ["Ru", "3a", 0, 0, 0], ["Al", "9d", 0.5, 0, 0.5]], "relaxed_in": "r²SCAN", "before_relaxation": {"source": "a calculated one from the Alexandria database", "space_group": "R-3m", "cell": {"a": 5.246, "c": 12.747}, "sites": [["Hf", "6c", 0, 0, 0.3709], ["Ru", "3a", 0, 0, 0], ["Al", "9d", 0.5, 0, 0.5]]}}, "values": {"formation_energy_eV_per_atom": -0.633, "energy_above_hull_meV_per_atom": 19, "cohesive_energy_eV_per_atom": 5.6, "band_gap_eV": 0.0, "states_at_fermi_level_per_eV_per_atom": 0.74, "unenhanced_sommerfeld_coefficient_mJ_per_K2_per_mol_of_atoms": 1.74, "density_g_per_cm3": 8.95, "volume_Å3_per_atom": 16.66, "magnetic_order": "none", "formation_energy_with_spin_orbit_eV_per_atom": -0.638, "band_gap_with_spin_orbit_eV": 0.0, "states_at_fermi_level_with_spin_orbit_per_eV_per_atom": 0.74, "dimensions_of_bonding": 3, "is_polar": false, "nearest_neighbours_Å": {"Ru–Al": 2.6, "Hf–Al": 3.01}, "neighbours": {"Hf": "9 Al (3 at 3.01 and 6 at 3.08 Å), 3 Ru at 3.05 Å and 4 Hf (3 at 3.17 and 1 at 3.26 Å)", "Ru": "6 Al at 2.60 Å and 6 Hf at 3.05 Å [icosahedron]", "Al": "2 Ru at 2.60 Å, 4 Al at 2.61 Å and 6 Hf (2 at 3.01 and 4 at 3.08 Å) [icosahedron]"}, "lowest_mixture_of_other_formulas": [{"formula": "HfAl2", "space_group": "P6_3/mmc", "share_of_atoms": 0.625, "formation_energy_eV_per_atom": -0.512, "structure_is_from": "the Materials Project"}, {"formula": "HfRu", "space_group": "Pm-3m", "share_of_atoms": 0.25, "formation_energy_eV_per_atom": -0.864, "structure_is_from": "the Materials Project"}, {"formula": "RuAl2", "space_group": "Fddd", "share_of_atoms": 0.125, "formation_energy_eV_per_atom": -0.769, "structure_is_from": "the Materials Project"}], "energy_above_that_mixture_meV_per_atom": -1}, "notes_on_the_results": {"notes": ["The crystal lies 19 meV per atom above another structure of this formula, one from Alexandria in space group P6_3/mmc. That structure has a formation energy of −0.653 eV per atom and 16.7 Å³ per atom, and is listed with 12 atoms in its primitive cell. On its own mesh of k-points, that structure's gap is zero in r²SCAN.", "No lower state came from starting with parallel or opposed spins."]}, "run_times": {"relaxation_and_ground_state": ["The learned potential PET-MAD, first guess at the structure, which DFT may not use (6 atoms): 14 s on 4 vCPUs (AMD EPYC).", "r²SCAN single point, 10 runs: from 4 s (6 atoms, 108 k-points, spin-polarised) to 31 s (12 atoms, 200 k-points, spin-polarised, light settings) on 4 vCPUs, summing to 2.5 min.", "r²SCAN single point, 2 runs (12 atoms, 200 k-points, spin-polarised, light settings): 12 to 14 s each on 16 vCPUs (Intel Xeon).", "r²SCAN relaxation (6 atoms, 7×7×7 k-mesh, 5 steps): 19 s on 4 vCPUs (Intel Xeon).", "r²SCAN single point with band energies (6 atoms, 432 k-points, bands at 247 k-points): 16 s on 4 vCPUs (Intel Xeon).", "r²SCAN single point with density of states (6 atoms, 6×6×6 k-mesh, 12×12×12 k-mesh for the density of states): 15 s on 4 vCPUs (Intel Xeon).", "r²SCAN+SOC single point with density of states (6 atoms, 6×6×6 k-mesh, 12×12×12 k-mesh for the density of states): 12 s on 16 vCPUs (AMD EPYC).", "Together these used 24 vCPU-minutes."]}}